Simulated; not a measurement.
{"formula": "Ag2FeSn3Se8", "space_group": "R-3m", "property": "altermagnetism and spin splitting", "method": {"name": "r²SCAN", "program": "dft", "known_error": "Its classing of a given order agreed with a second analysis for all 137 antiferromagnets in our tests, so it is as sure as the calculated order and structure."}, "notes": ["The values leave out spin–orbit coupling.", "The remaining notes are on the crystal's structure and ground state.", "Without a U, r²SCAN can turn an insulating sulfide or selenide with moments into a metal, as r²SCAN did GaV₄S₈ in our tests, though most such metals had no gap in HSE06 either.", "r²SCAN can give a metal moments that are too large, or that the real one lacks, and can choose the wrong order."], "caution": "The crystal's structure or ground state is in some doubt; see the notes after the results.", "structure": {"cell": {"a": 7.974, "c": 19.186}, "sites": [["Ag", "6c", 0, 0, 0.3896], ["Fe", "3a", 0, 0, 0], ["Sn", "9d", 0.5, 0, 0.5], ["Se", "6c", 0, 0, 0.2475], ["Se", "18h", 0.1503, 0.8497, 0.0832]], "relaxed_in": "r²SCAN", "starting_structure": "a calculated one, made by putting other elements into a structure from the Materials Project or the Crystallography Open Database and relaxing it with the learned potential PET-OMat"}, "values": {"is_altermagnet": false, "largest_spin_moment_within_a_sphere_μB": 3.51}, "ground_state": {"method": "r²SCAN", "program": "dft", "energy_above_hull_meV_per_atom": 12, "magnetic_order": "antiferromagnetic"}, "notes_on_the_results": {"notes": ["In the calculated order, spins are opposed in 1/3 of the Fe–Fe pairs at 7.88 Å and in 2/3 at 7.97 Å. The real crystal's pattern can be another.", "It isn't an altermagnet, since a translation takes one spin's atoms to the other's, which makes the two spins' bands the same at every k-point. None of the orders that were searched is one.", "The remaining notes are on the crystal's structure and ground state.", "In its magnetic order, a distortion shifts atoms by up to 0.02 Å, which is averaged out in the structure that is given.", "Spin–orbit coupling takes the ground state's density of states at the Fermi level from 0.08 to 0.28 per eV per atom."]}}